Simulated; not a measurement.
{"series": "The resistivity of foreign atoms on the Hf site of Hf2Si", "what_changes": "the foreign element", "about": "These values are gathered from the members' own records, and the series may have further members that aren't given here. A pair of members is compared in the methods that have both. The methods disagree on it if two put it in opposite orders, each by more than any stated margin, and it's otherwise too close to tell if one is within that margin. Signs are counted likewise. A percentage is null where the mean size is within the margin. Agreement between methods doesn't show that they're right.", "quantities": [{"quantity": "the added resistivity in the dilute limit, in µΩ·cm per at.%, as a mean over directions", "methods_and_checks": ["The cold residual resistivity of a lone relaxed defect, by plane-wave PAW DFT, with no spin–orbit coupling. This method passed its lab check on elemental metals. The main method differed from the measured residual resistivities of 67 solutes and vacancies, in 12 elemental metals, by 30% on average, where our limit for passing is 35%. The 6 vacancies were off by a factor of 1.6 on average (5 too high), and the 12 solutes in cobalt by a factor of 1.6 on average (11 too low). The worst was a magnetic solute, too low by a factor of 4.9 in r²SCAN, but within a quarter in three other functionals. The main method differed from 6 less certain values, among them Ru's only two, by a factor of 2.3 on average. We found no measurement for Rh, Ir or a compound."], "members": [{"member": "N bound to a vacancy on the Hf site", "r²SCAN": 80.2, "PBEsol": 72.5, "RPBE": 77.2, "LAK": 87.9}, {"member": "O bound to a vacancy on the Hf site", "r²SCAN": 93.0, "PBEsol": 82.9, "RPBE": 90.3, "LAK": 102.0}, {"member": "Cl bound to a vacancy on the Hf site", "r²SCAN": 73.2, "PBEsol": 65.9, "RPBE": 69.9, "LAK": 80.5}], "agreement": {"margin": 0.1, "all methods": {"on_each_member's_sign": {"agree": 3, "disagree": 0}, "on_each_pair's_order": {"agree": 3, "disagree": 0}}, "PBEsol against r²SCAN": {"on_each_member's_sign": {"agree": 3, "disagree": 0}, "on_each_pair's_order": {"agree": 3, "disagree": 0}, "mean_difference": -8.37, "mean_absolute_difference_as_percent_of_the_mean_size": 10.2, "mean_absolute_difference_in_changes_between_members_as_percent_of_their_mean_size": 14.1}, "RPBE against r²SCAN": {"on_each_member's_sign": {"agree": 3, "disagree": 0}, "on_each_pair's_order": {"agree": 3, "disagree": 0}, "mean_difference": -3.0, "mean_absolute_difference_as_percent_of_the_mean_size": 3.7, "mean_absolute_difference_in_changes_between_members_as_percent_of_their_mean_size": 3.0}, "LAK against r²SCAN": {"on_each_member's_sign": {"agree": 3, "disagree": 0}, "on_each_pair's_order": {"agree": 3, "disagree": 0}, "mean_difference": 8.0, "mean_absolute_difference_as_percent_of_the_mean_size": 9.7, "mean_absolute_difference_in_changes_between_members_as_percent_of_their_mean_size": 8.6}}}]}